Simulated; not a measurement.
{"formula": "AmZnSbO", "space_group": "P4/nmm", "property": "plasma frequency and Fermi velocity", "method": {"name": "r²SCAN", "program": "The DFT code and BoltzTraP2 26.3.1", "known_error": "In our tests on 28 metals, its plasma frequencies missed the measured ones by 13% in the median and were mostly too high, most of all in the magnets Fe and FeSn, at 1.7 and 2.6 times the measured."}, "notes": ["BoltzTraP2 interpolated the bands from 312 irreducible k-points. The sums over the Fermi surface are at 300 K, without spin–orbit coupling. The plasma frequency is Drude's, unscreened. All electrons are taken to have one mean free path λ, which isn't calculated. Correlations that make electrons heavier are left out.", "In reality an actinide's 5f bands are much changed by spin–orbit coupling and by correlation, which are left out, so these figures are only a rough guide wherever those bands reach the Fermi level.", "These are the figures of the magnetic order that is given, and can change much with that order.", "The remaining notes are on the crystal's structure and ground state.", "Nearly all the compounds of Am from which the hull is built are copies of like elements' compounds, so a missing competing phase is likelier than usual.", "A partly filled 5f shell has several states in r²SCAN, and a calculation can end in one that is up to 0.1 eV per atom above the lowest, with another gap and another ranking of the magnetic orders. In our tests, r²SCAN's volumes for metals with moments on americium ran from 4 to 15% too large. In our tests against measurement, r²SCAN bound trivalent americium too weakly, by about 0.8 eV for each Am atom, and tetravalent by 0.4. So it can make americium divalent where it really isn't.", "The ground state's moments on americium are the spins alone, without the orbital moments that spin–orbit coupling brings. In trivalent americium, the usual kind, the orbital moment cancels the spin, so americium may really have no moment.", "DFT can miss strong correlation in the 5f bands of americium, so the real states at the Fermi level may be quite different.", "r²SCAN can give a metal moments that are too large, or that the real one lacks, and can choose the wrong order."], "caution": "The crystal's structure or ground state is in some doubt; see the notes after the results.", "structure": {"origin_choice": 2, "cell": {"a": 4.092, "c": 9.951}, "sites": [["Am", "2c", 0.25, 0.25, 0.3857], ["Zn", "2a", 0.75, 0.25, 0], ["Sb", "2c", 0.25, 0.25, 0.8219], ["O", "2b", 0.75, 0.25, 0.5]], "relaxed_in": "r²SCAN", "starting_structure": "a guess, made by putting other elements into another crystal's structure, with its cell estimated from like compounds, by learned potentials and a fit to DFT's volumes"}, "values": {"plasma_frequency_eV": 2.51, "rms_fermi_velocity_1e5_m_per_s": 2.98, "resistivity_times_mean_free_path_1e-16_ohm_m2": 33.2, "lowest_plasma_frequency_eV": 0.67, "highest_plasma_frequency_eV": 3.04, "resistivity_times_mean_free_path_along_best_axis_1e-16_ohm_m2": 24.2, "resistivity_times_mean_free_path_along_worst_axis_1e-16_ohm_m2": 130, "spin_polarisation_of_current_percent": -32}, "ground_state": {"method": "r²SCAN", "program": "dft", "energy_above_hull_meV_per_atom": 0, "magnetic_order": "ferromagnetic"}, "notes_on_the_results": {"notes": ["The plasma frequency is 3.04 eV in the ab plane and 0.67 along c, with a root mean square of 2.51.", "The resistivity times λ is 24.2 × 10⁻¹⁶ Ω m² in the ab plane and 130 along c, with a harmonic mean of 33.2.", "The mean plasma frequency is 1.47 eV for the majority spin and 2.04 eV for the minority spin, which add in squares. In these sums the two spins have 0.50 and 0.07 states per eV and atom, with root-mean-square velocities of 1.85 and 7.01 × 10⁵ m/s. With one relaxation time, the current's spin polarisation is 32%, in favour of the minority spin.", "The remaining notes are on the crystal's structure and ground state.", "Spin–orbit coupling takes the ground state's density of states at the Fermi level from 0.60 to 0.85 per eV per atom. So large a change may come from a sharp peak, and is then unreliable."]}, "run_times": {"this_property": ["r²SCAN single point with band energies, 5 runs (8 atoms, 576 k-points, spin-polarised): from 23 s (bands at 135 k-points) to 96 s (bands at 320 k-points) on 16 vCPUs, summing to 4.2 min.", "BoltzTraP2, band interpolation and Boltzmann transport, 3 runs (8 atoms, 9 bands): from 9 s (56 irreducible k-points) to 11 s (312 irreducible k-points) on 4 vCPUs (AMD EPYC), summing to 29 s.", "Together these used 69 vCPU-minutes."]}}